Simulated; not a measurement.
{"formula": "KAuO2", "space_group": "Cmcm", "property": "spin–orbit splittings at the band edges", "method": {"name": "r²SCAN with spin–orbit coupling", "program": "dft", "known_error": "In our tests on 11 semiconductors with no atom heavier than tellurium, r²SCAN's split-off energies were typically 5% under the measured ones (in Carrier and Wei, arXiv:cond-mat/0403409), while its gaps are usually too narrow, and its spin splittings have had only one test against measurement (Sakano et al., arXiv:1205.3005)."}, "notes": ["The bands, and so the gap, were made self-consistent with spin–orbit coupling, with no atom moved.", "The crystal has an inversion, which with time reversal keeps every level twofold, so no band's spins are split.", "Coordinates of k are in the reciprocal axes of the conventional cell.", "The remaining notes are on the crystal's structure and ground state.", "In our tests on compounds of Rh, Ir, Pd, Pt or Au with oxygen or a halogen, the gap in r²SCAN was typically 30 to 50% narrower than HSE06's, which may itself be too wide."], "structure": {"cell": {"a": 4.232, "b": 11.992, "c": 6.01}, "sites": [["K", "4c", 0, 0.2067, 0.25], ["Au", "4c", 0, 0.4972, 0.25], ["O", "8f", 0, 0.389, 0.5055]], "relaxed_in": "r²SCAN", "starting_structure": "a calculated one from the Materials Cloud three-dimensional crystals database, as copied in the data set Massive Atomic Diversity"}, "values": {"r²SCAN_gap_without_the_coupling_eV": 1.89, "r²SCAN_gap_with_the_coupling_eV": 1.92, "valence_top_at": "Γ", "conduction_bottom_at": "near k = (0, 1, 0.45)", "valence_spin_splitting_meV": 0, "valence_spin_splitting_coefficient_α_eV_Å": 0, "conduction_spin_splitting_meV": 0, "conduction_spin_splitting_coefficient_α_eV_Å": 0}, "ground_state": {"method": "r²SCAN", "program": "dft", "energy_above_hull_meV_per_atom": 12, "magnetic_order": "none"}, "notes_on_the_results": {"notes": ["Without the coupling, neither edge is a threefold level that lies clear of the other bands, so no split-off energy is given.", "The remaining notes are on the crystal's structure and ground state.", "The crystal lies 12 meV per atom above another structure of this formula, one from our own calculations in space group Cmce.", "Another structure of this formula, a measured one (COD 1510202) in space group Pmmm, lies 6 meV per atom below the crystal."]}, "run_times": {"this_property": ["r²SCAN+SOC single point with band energies (8 atoms, 72 k-points, with a search for the band edges over many further k-points): 11 s on 16 vCPUs (AMD EPYC)."]}}